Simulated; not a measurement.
{"formula": "Zr5TiAu2", "space_group": "P-4m2", "property": "Bader charges", "method": {"name": "r²SCAN, with Bader's analysis of the density", "program": "our DFT code", "known_error": "In our tests on over 100 crystals, our DFT code's and VASP's mean charges of an element differed by 0.01 e in the median, and by about 0.3 e at most, in perchlorates, where our DFT code's match a calculation with all the electrons."}, "notes": ["A Bader charge is not an oxidation state: in a salt it's usually smaller, and in an alloy it also counts how the atoms share the space.", "Our own script averages the atoms' charges, and gives any maximum of the density on a bond between two like atoms of a non-metal or metalloid to those atoms.", "Electrons between the atoms, as in an electride, count as an atom's unless the density has a maximum there.", "The values leave out spin–orbit coupling.", "The remaining notes are on the crystal's structure and ground state.", "r²SCAN can give a metal moments that are too large, or that the real one lacks, and can choose the wrong order."], "values": {"mean_charges_e": {"Zr": 0.8, "Ti": 0.78, "Au": -2.39}, "mean_basin_volumes_Å3": {"Zr": 17.7, "Ti": 14.3, "Au": 29.5}}, "structure": {"cell": {"a": 5.448, "c": 5.453}, "sites": [["Zr", "1a", 0, 0, 0], ["Zr", "4k", 0.2481, 0.5, 0.2562], ["Ti", "1d", 0, 0, 0.5], ["Au", "2g", 0, 0.5, 0.7531]], "relaxed_in": "r²SCAN", "starting_structure": "a calculated one from the Open Quantum Materials Database"}, "ground_state": {"method": "r²SCAN", "program": "our DFT code", "energy_above_hull_meV_per_atom": 19, "magnetic_order": "antiferromagnetic"}, "run_times": {"this_property": ["Our DFT code, r²SCAN single point with Bader charges (16 atoms, 300 k-points, spin-polarised): 59 s on 16 vCPUs (AMD EPYC)."]}}